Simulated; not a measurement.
{"formula": "K2MoH7", "space_group": "C2/c", "property": "band gap", "method": {"name": "HSE06, without phonons or spin–orbit coupling", "program": "dft", "known_error": "In our one test on a magnet of a 4d or 5d metal HSE06's gap was about 2 eV wider than the measured one, and in 44 magnetic insulators of 3d metals it missed by 0.7 eV on average."}, "notes": ["The least direct gap is taken within one spin.", "HSE06's band edges were sought on its k-mesh, at points where the ground state's bands lie at or near their edges, and where its own levels pointed to a narrower gap. So a place that symmetry doesn't fix is usually taken from those bands, and is only rough.", "An atomic sphere holds only a third to three quarters of a 4d or 5d ion's spin.", "Coordinates of k are in the reciprocal axes of the conventional cell.", "The remaining notes are on the crystal's structure and ground state.", "r²SCAN can choose the wrong magnetic order, or give one to a crystal that really has none."], "caution": "The crystal's structure or ground state is in some doubt; see the notes after the results.", "values": {"band_gap_eV": 1.76, "gap_type": "between opposite spins", "valence_top_at": "zone-boundary point k = (1, 0, 0)", "conduction_bottom_at": "zone-boundary point k = (0.5, 0.5, −0.5)", "least_direct_gap_eV": 3.29, "least_direct_gap_at": "near k = (0, 0.34, 0)", "sizes_of_the_largest_moments_within_atomic_spheres_μB": {"Mo": 0.48}}, "structure": {"cell": {"a": 12.434, "b": 6.228, "c": 6.661, "beta": 121.55}, "sites": [["K", "8f", 0.1699, 0.022, 0.1459], ["Mo", "4e", 0, 0.4844, 0.25], ["H", "4e", 0, 0.2005, 0.25], ["H", "8f", 0.0614, 0.4004, 0.0513], ["H", "8f", 0.1027, 0.2967, 0.8012], ["H", "8f", 0.1537, 0.3807, 0.4282]], "relaxed_in": "r²SCAN", "starting_structure": "a calculated one from the Alexandria database"}, "ground_state": {"method": "r²SCAN", "program": "dft", "energy_above_hull_meV_per_atom": 4, "band_gap_eV": 0.92, "magnetic_order": "ferromagnetic", "kind_of_order_is_decided_in_this_method": false}, "notes_on_the_results": {"notes": ["The valence top is in the majority spin, and the conduction bottom in the other.", "The remaining notes are on the crystal's structure and ground state.", "The magnetic order is undecided, since the lowest states are too close to rank with confidence."]}, "run_times": {"this_property": ["HSE06 single point with band energies (20 atoms, 32 k-points, bands at 6 k-points, spin-polarised): 16 s on 16 vCPUs (AMD EPYC)."]}}